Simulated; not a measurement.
{"formula": "HfFeRhGa", "space_group": "F-43m", "property": "magnetocrystalline anisotropy and orbital moments", "method": {"name": "r²SCAN with spin–orbit coupling, in the projected form, by second variation, summed by tetrahedra", "program": "dft", "known_error": "On 20 ferromagnetic metals in our tests, given their measured structures and orders, it had the measured easy direction for 16 and the anisotropy constant within a factor of two for 10, but another order can reverse its sign. r²SCAN has no unique form for spins that can tilt. On 60 random magnets with small cells, in the DFT code but with smearing, older PAW data and coarser k-meshes, the spin–orbit part in its multicollinear form, which we trust less, differed from the projected form's by a median of 21%, and had the other sign for 6. In the projected form, second variation came within 10% of self-consistent runs for 56 of the 58 of those that had both."}, "notes": ["In the calculated order, spins are opposed in half of the Fe–Fe pairs at 4.34 Å and in all at 6.14 Å. The real crystal's pattern can be another.", "With so heavy an element, second variation can be a third off a self-consistent result.", "The anisotropy is for 0 K, and includes the dipolar energy. We haven't tested the orbital moments against measurements.", "The remaining notes are on the crystal's structure and ground state.", "r²SCAN puts the magnetic metals Cr, Fe and Co too low in energy beside many of their compounds, so one that has been made can seem unstable, most of all where that element is among its competing phases.", "r²SCAN can give a metal moments that are too large, or that the real one lacks, and can choose the wrong order."], "structure": {"cell": {"a": 6.139}, "sites": [["Hf", "4a", 0, 0, 0], ["Fe", "4c", 0.25, 0.25, 0.25], ["Rh", "4d", 0.75, 0.75, 0.75], ["Ga", "4b", 0.5, 0.5, 0.5]], "relaxed_in": "r²SCAN", "starting_structure": "a calculated one from the Open Quantum Materials Database"}, "values": {"anisotropy_constant_MJ_per_m3": 0.52, "anisotropy_energy_meV_per_magnetic_atom": 0.19, "easy_axis": "[1 −1 1]", "direction_is_clear_of_the_k_point_error": true, "orbital_moments_μB": {"spins along [1 −1 1]": {"Hf": -0.006, "Fe": 0.004}, "spins along [110]": {"Hf": -0.002, "Fe": 0.007}}}, "ground_state": {"method": "r²SCAN", "program": "dft", "energy_above_hull_meV_per_atom": 107, "magnetic_order": "antiferromagnetic"}, "notes_on_the_results": {"notes": ["Spin–orbit coupling is added to the collinear state by second variation. In r²SCAN the spin moments within atomic spheres are Hf ±0.04, Fe ±1.15 μB.", "The easy axis is [1 −1 1]. Spins at right angles to it, along [110], cost 0.188 meV per magnetic atom more, so K = 0.52 MJ/m³, to within about 0.01 from the k-points and how they are summed. The order has less symmetry than the crystal, and this is for the domain whose spins are reversed by the shortest step along [101] and kept by that along [011].", "In meV per magnetic atom, the energy along [110] less that along [1 −1 1] is made of +0.189 from spin–orbit coupling in second variation with smearing, +0.003 from removing the smearing and −0.004 from the dipolar fields between the atoms (without a sample's shape). Half the change in each element's spin–orbit energy is Hf +0.077, Fe −0.102, Rh +0.189, Ga −0.006. That splits what two elements cause together equally between them, and would add up to the first part if second order were exact.", "Orbital moments are means over a site's atoms, projected on orthogonalised (Löwdin) atomic orbitals, in second variation, and positive where parallel to the atom's spin.", "The dipolar part is summed over the spin density of the run without spin–orbit coupling. It leaves out each atom's field on itself, taking an atom to be all the points that lie nearest to it.", "In its projected form, r²SCAN sees the spin density only along the direction that is being tested, so a tilt of the spins away from that direction has no exchange field.", "The finest k-mesh has 3,136 points. The directions' energies are summed on it by tetrahedra, which have no smearing but converge more slowly with the k-mesh. The density, the spin and orbital moments and the elements' shares have a Gaussian smearing of 0.1 eV. The PAW data and the cutoff, of 561 eV, are the defaults of the DFT code."]}, "run_times": {"this_property": ["r²SCAN single point (8 atoms, 392 k-points, spin-polarised): 20 s on 4 vCPUs (Intel Xeon).", "NumPy and SciPy, dipolar sum over the spin density: 2 s on 4 vCPUs (Intel Xeon).", "r²SCAN single point with force-theorem magnetic anisotropy, continued from the converged state, 2 runs (8 atoms, 392 k-points, spin-polarised): 76 s and 4.5 min (3,136-point k-mesh for the non-self-consistent bands) on 4 vCPUs (Intel Xeon).", "Together these used 24 vCPU-minutes."]}}